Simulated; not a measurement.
{"formula": "InGaO3", "space_group": "P6_3/mmc", "property": "relaxed structure and ground state", "method": {"name": "r²SCAN+rVV10", "program": "dft", "in_general": "The crystal is relaxed with density functional theory in a plane-wave PAW code, using r²SCAN+rVV10, with spin. That is r²SCAN, a meta-GGA functional, with the nonlocal rVV10 term for dispersion forces. DFT starts from a learned potential's guess (PET-MAD or PET-OMat) where that lies near the starting structure, and from the starting structure too where the guess goes far. A few collinear magnetic orders are tried wherever a moment survives, and the relaxation keeps the starting symmetry unless such an order lowers it. All this is at 0 K, for perfectly ordered crystals, without zero-point energy, spin–orbit coupling or a Hubbard U."}, "structure": {"cell": {"a": 3.313, "c": 12.013}, "sites": [["In", "2a", 0, 0, 0], ["Ga", "2c", "1/3", "2/3", 0.25], ["O", "2b", 0, 0, 0.25], ["O", "4f", "1/3", "2/3", 0.0875]], "relaxed_in": "r²SCAN+rVV10", "starting_structure": "a measured one from the Crystallography Open Database", "before_relaxation": {"space_group": "P6_3/mmc", "cell": {"a": 3.31, "c": 12.039}, "sites": [["In", "2a", 0, 0, 0], ["Ga", "2c", "1/3", "2/3", 0.25], ["O", "2b", 0, 0, 0.25], ["O", "4f", "1/3", "2/3", 0.0861]]}}, "values": {"volume_Å3_per_atom": 11.42, "density_g_per_cm3": 6.76, "formation_energy_eV_per_atom": -2.034, "cohesive_energy_eV_per_atom": 4.88, "band_gap_eV": 2.23, "least_direct_gap_eV": 2.48, "magnetic_order": "none"}, "measured": ["Measured at an unlisted temperature: a = 3.310 Å and c = 12.039 Å (Shannon and Prewitt, Journal of Inorganic and Nuclear Chemistry 30, 1389, 1968; COD 4031807). The relaxed volume is the same. In the measured cell, the relaxed fractional coordinates put every atom within 0.02 Å of its measured place."], "notes_on_the_results": {"notes": ["Relaxed InGaO₃: space group P6_3/mmc, 10 atoms in the primitive cell, 11.42 Å³ per atom, 6.76 g/cm³", "Neighbours: In has 6 O at 2.18 Å [InO₆ octahedron, angles 81 to 99°]. Ga has 5 O (3 at 1.91 and 2 at 1.95 Å) [GaO₅ trigonal bipyramid]. O1 has 3 Ga at 1.91 Å. O2 has 1 Ga at 1.95 Å and 3 In at 2.18 Å. The shortest In–In distance is 3.31 Å, Ga–Ga 3.31 Å and In–Ga 3.56 Å.", "Formation energy: −2.034 eV per atom, from fcc In (space group Fm-3m), α-Ga (space group Cmce) and O₂ molecules.", "Magnetism: no moments survive from a start with parallel spins.", "Band gap (r²SCAN+rVV10): 2.23 eV, indirect, from a point near k = (0.25, 0, 0) to Γ. The least direct gap is 2.48 eV, at Γ. Here k is in the reciprocal axes of the conventional cell."]}, "run_times": {"this_calculation": ["r²SCAN+rVV10 single point, 2 runs (10 atoms): 7 s (363 k-points) and 9 s (98 k-points, spin-polarised) on 4 vCPUs (AMD EPYC).", "r²SCAN+rVV10 relaxation (10 atoms, 98 k-points, 5 steps): 8 s on 4 vCPUs (AMD EPYC).", "r²SCAN+rVV10 single point with band energies, 3 runs (10 atoms, 98 k-points): from 4 s (bands at 11 k-points) to 7 s (bands at 70 k-points) on 4 vCPUs (AMD EPYC), summing to 15 s.", "Together these used 2.6 vCPU-minutes."]}}